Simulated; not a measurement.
{"material": "Pnnm CrB₄(101) on Cmcm Pd₃Te₂(010)", "family": "joints between two conductors", "design": {"substrate": "Pd3Te2", "film": "CrB4", "fit": 1}, "method": "One abrupt interface between two stoichiometric slabs in vacuum, at 0 K, with the film strained to the substrate. Indices are on the axes of each space group's standard setting. Each crystal was relaxed beforehand in r²SCAN+rVV10 in VASP. The learned potential PET-MAD ranked its faces and endings, and with D3 chose the arrangement, and but for magnetic metals and some other magnets set the film's thinning and inner displacements and each slab's far face, which DFT holds as they are. r²SCAN+rVV10 in our DFT code (PAW, 480 eV, dipole correction) relaxed up to 6 Å on each side of the interface, and the same atoms of each slab alone, for up to three pairs of endings. The values are those of the pair with the highest work of separation less the cost of its two cuts, which is the potential's less what the bare slabs gain in DFT.", "check_against_measurements": {"summary": "The works were compared with published values for 30 pairs. The 6 pairs of solid elements, whose values rest on estimated surface energies, were 0.27 J/m² off (root mean square), but the 24 of a metal on a carbide, nitride or boride, mostly measured as liquid drops and then raised by 28% (the median by which the solid metals' calculated surface energies exceed their liquids' measured surface tensions), were 1.3 J/m² too high on average, and their differences hardly beat predicting none (1.15 against 1.26 J/m²). The work functions of 41 faces, nearly all of elements, were 0.31 eV off, and 0.11 eV too low on average. Works between other compounds, and the distance, are unchecked. About a fifth of the library was added after this comparison: most of its magnets, ordered alloys and semimetals, every crystal of over 24 atoms, and those with Pr, Nd or a noble gas.", "properties": {"work of separation": {"bar": "missed, with an error in a change of 1.18 J/m², against a bar of 0.45 and 1.44 for predicting no change", "least_change_taken_as_resolved": "1.45 J/m²"}, "contact potential": {"bar": "missed, with an error in a change of 0.41 eV, against a bar of 0.30 and 0.82 for predicting no change", "least_change_taken_as_resolved": "0.45 eV"}}}, "warnings": ["Nothing tests how far the two crystals would react in time, or whether this interface could be grown. Other faces, endings or oxygen contents can give very different values."], "substrate": {"formula": "Pd3Te2", "space_group": "Cmcm", "lattice_lengths_A": [3.875, 12.691, 7.969], "face": "(010)", "cells_in_the_ending": 1, "outer_planes_before_relaxing": "Pd, Te₂ at 0.4 Å, Pd at 0.8 Å, Pd₂ at 2.5 Å", "on_the_relaxed_bare_face": "each element's outermost atom lies at a depth of 0.0 Å for Pd and 0.2 Å for Te", "bare_work_function_eV": 4.85}, "film": {"formula": "CrB4", "space_group": "Pnnm", "lattice_lengths_A": [4.706, 5.452, 2.845], "face": "(101)", "cells_in_the_ending": 1, "outer_planes_before_relaxing": "B₄, Cr₂ at 0.5 Å, B₄ at 1.0 Å, B₄ at 2.5 Å", "on_the_relaxed_bare_face": "each element's outermost atom lies at a depth of 0.0 Å for B and 0.5 Å for Cr", "note": "The lattice lengths are the unstrained crystal's, and the bare levels the strained film's.", "bare_work_function_eV": 5.29}, "fit": "2 cells of CrB₄(101) on 2 of Pd₃Te₂(010), with [11-1] along [100], in 61.8 Å² and 140 atoms; the film is strained by +3.0% and +0.0% in the plane and −0.3% along its normal", "values": {"work_of_separation_J_per_m2": 2.47, "shortest_distance_across_A": 2.16, "contact_potential_eV": 0.43}, "standard_errors": {}, "definitions": {"work_of_separation_J_per_m2": "The energy to part the interface into two relaxed slabs, with the film still strained.", "shortest_distance_across_A": "The shortest distance between an atom of the substrate and one of the film.", "contact_potential_eV": "The film's work function less the substrate's, on the bare faces that join."}, "search": ["the learned potential PET-MAD, with D3's dispersion, relaxed 30 placings of 3 pairs of endings, and has a work of separation of 2.45 J/m² for this one", "Pd₃Te₂ ends, before relaxing and in one cell of its face, in Pd, Te₂ at 0.4 Å, Pd at 0.8 Å, Pd₂ at 2.5 Å", "CrB₄ ends, before relaxing and in one cell of its face, in B₄, Cr₂ at 0.5 Å, B₄ at 1.0 Å, B₄ at 2.5 Å"], "other_endings": ["in the same DFT with Pd₃Te₂ ending in Pd₂, Te₂ at 1.1 Å, Pd₂ at 2.2 Å, which ranks 0.18 J/m² behind: contact potential +0.55 eV and work of separation 2.29 J/m², with a bare work function of 4.73 eV for Pd₃Te₂ and B–Pd nearest across (its joined cell's furthest atom, of Te, moved 0.84 Å)", "in the same DFT with Pd₃Te₂ ending in Te, Pd₂ at 1.2 Å, Pd at 2.9 Å (the cut goes through a plane of Te₂, and leaves it partly filled, with Te), which ranks 0.55 J/m² behind: contact potential +0.29 eV and work of separation 1.98 J/m², with a bare work function of 4.99 eV for Pd₃Te₂ and B–Pd nearest across (its joined cell's furthest atom, of Te, moved 2.24 Å; less sure, for a rearranged joined cell)"], "bonding": "shortest distance across 2.16 Å (B–Pd, the film's atom first); contacts within 1.17 times their covalent radii and 0.7 Å of both atoms' shortest: B–Pd 13.0 per nm² at 2.16–2.32 Å, Cr–Te 6.5 per nm² at 2.75–2.80 Å", "structure": {"cell_A": [[7.75, 0.0, 0.0], [0.0, 7.969, 0.0], [0.0, 0.0, 36.0]], "symbols": "Pd Pd Te Te Pd Pd Pd Te Te Pd Pd Pd Te Te Pd Pd Pd Te Te Pd Pd Pd Te Te Pd Pd Pd Te Te Pd Pd Pd Te Te Pd Pd Pd Te Te Pd B B B B Cr Cr B B B B B B B B Cr Cr B B B B B B B B Cr Cr B B B B B B B B Cr Cr B B B B B B B B Cr Cr B B B B B B B B Cr Cr B B B B B B B B Cr Cr B B B B B B B B Cr Cr B B B B B B B B Cr Cr B B B B B B B B Cr Cr B B B B", "substrate_atoms": 40, "positions_from_the_learned_potential_A": [[1.94, 0.55, 6.56], [1.94, 3.43, 6.57], [1.94, 5.98, 7.07], [3.88, 1.99, 7.42], [7.75, 7.39, 8.47], [0.0, 4.57, 8.48], [0.01, 1.99, 10.07], [1.95, 4.0, 10.49], [1.94, 7.95, 10.48], [3.88, 5.98, 10.95], [3.88, 0.54, 12.55], [3.87, 3.44, 12.56], [3.89, 5.99, 13.56], [1.93, 1.97, 13.85], [1.94, 7.43, 14.79], [1.94, 4.52, 14.67], [1.82, 1.82, 16.97], [7.55, 3.77, 16.78], [7.66, 7.8, 16.82], [1.73, 5.75, 17.12], [5.82, 0.55, 6.56], [5.82, 3.43, 6.57], [5.81, 5.98, 7.07], [0.01, 1.99, 7.42], [3.87, 7.39, 8.47], [3.88, 4.57, 8.48], [3.88, 1.99, 10.07], [5.82, 4.0, 10.49], [5.82, 7.95, 10.48], [0.01, 5.98, 10.95], [7.75, 0.54, 12.56], [0.0, 3.44, 12.56], [0.01, 5.98, 13.56], [5.79, 1.98, 13.84], [5.81, 7.46, 14.79], [5.81, 4.54, 14.69], [5.63, 1.75, 16.99], [3.71, 3.83, 16.77], [3.75, 7.73, 16.83], [5.7, 5.83, 17.11], [0.03, 6.28, 29.43], [5.23, 7.65, 29.44], [1.35, 7.29, 29.28], [0.41, 2.31, 29.27], [7.17, 4.28, 29.0], [7.17, 0.28, 28.99], [5.19, 1.26, 28.78], [6.2, 6.33, 28.78], [6.57, 2.34, 28.64], [1.31, 0.92, 28.63], [6.75, 7.26, 27.22], [4.27, 0.73, 27.22], [0.4, 0.33, 27.06], [7.16, 3.27, 27.06], [2.3, 1.32, 26.64], [6.17, 1.32, 26.64], [0.32, 6.3, 26.26], [5.19, 7.35, 26.26], [1.7, 7.36, 26.12], [0.3, 1.94, 26.12], [5.74, 0.32, 24.79], [7.15, 5.75, 24.8], [7.13, 1.4, 24.66], [2.24, 0.34, 24.65], [1.27, 2.37, 24.25], [5.15, 2.37, 24.25], [7.05, 7.33, 23.85], [4.18, 0.42, 23.86], [0.68, 0.44, 23.72], [7.03, 2.98, 23.72], [4.72, 1.38, 22.38], [6.11, 6.79, 22.39], [6.1, 2.46, 22.24], [1.21, 1.39, 22.24], [0.24, 3.43, 21.85], [0.24, 7.43, 21.86], [6.02, 0.42, 21.45], [7.02, 5.47, 21.46], [7.4, 1.49, 21.3], [2.13, 0.06, 21.31], [7.56, 6.41, 19.94], [5.09, 7.86, 19.93], [1.21, 7.48, 19.81], [0.2, 2.42, 19.78], [6.98, 4.48, 19.47], [6.97, 0.49, 19.47], [5.03, 1.5, 19.15], [5.96, 6.48, 19.18], [6.37, 2.5, 18.97], [1.15, 1.1, 18.98], [3.9, 2.29, 29.43], [1.36, 3.67, 29.44], [5.22, 3.31, 29.28], [4.28, 6.3, 29.27], [3.3, 0.29, 29.0], [3.3, 4.27, 28.99], [1.31, 5.25, 28.78], [2.32, 2.35, 28.78], [2.7, 6.33, 28.64], [5.19, 4.9, 28.63], [2.88, 3.27, 27.22], [0.39, 4.71, 27.22], [4.27, 4.31, 27.06], [3.29, 7.26, 27.06], [6.17, 5.31, 26.64], [2.3, 5.3, 26.64], [4.19, 2.31, 26.26], [1.32, 3.36, 26.26], [5.57, 3.38, 26.12], [4.18, 5.93, 26.12], [1.87, 4.31, 24.79], [3.27, 1.76, 24.8], [3.25, 5.38, 24.66], [6.12, 4.33, 24.65], [5.15, 6.36, 24.25], [1.27, 6.36, 24.25], [3.17, 3.35, 23.85], [0.3, 4.41, 23.86], [4.55, 4.43, 23.72], [3.15, 6.97, 23.72], [0.85, 5.35, 22.38], [2.24, 2.81, 22.38], [2.22, 6.44, 22.25], [5.09, 5.37, 22.24], [4.11, 7.42, 21.85], [4.11, 3.44, 21.85], [2.14, 4.39, 21.44], [3.15, 1.49, 21.45], [3.52, 5.47, 21.32], [6.01, 4.03, 21.29], [3.68, 2.42, 19.91], [1.21, 3.85, 19.92], [5.09, 3.48, 19.79], [4.08, 6.41, 19.82], [3.11, 0.49, 19.49], [3.09, 4.48, 19.47], [1.15, 5.49, 19.2], [2.09, 2.48, 19.11], [2.5, 6.49, 19.03], [5.02, 5.09, 19.03]], "relaxed_positions_A": [[1.94, 0.55, 6.56], [1.94, 3.43, 6.57], [1.94, 5.98, 7.07], [3.88, 1.99, 7.42], [7.75, 7.39, 8.47], [0.0, 4.57, 8.48], [0.01, 1.99, 10.07], [1.95, 4.0, 10.49], [1.94, 7.95, 10.48], [3.88, 5.98, 10.95], [3.88, 0.56, 12.55], [3.88, 3.45, 12.56], [3.97, 6.01, 13.55], [1.91, 1.98, 13.85], [2.05, 7.44, 14.8], [2.03, 4.52, 14.64], [1.77, 1.8, 16.9], [7.51, 3.8, 16.81], [7.64, 7.79, 16.88], [1.75, 5.75, 17.1], [5.82, 0.55, 6.56], [5.82, 3.43, 6.57], [5.81, 5.98, 7.07], [0.01, 1.99, 7.42], [3.87, 7.39, 8.47], [3.88, 4.57, 8.48], [3.88, 1.99, 10.07], [5.82, 4.0, 10.49], [5.82, 7.95, 10.48], [0.01, 5.98, 10.95], [7.75, 0.55, 12.55], [0.01, 3.44, 12.56], [0.1, 6.0, 13.55], [5.78, 1.99, 13.84], [5.94, 7.46, 14.78], [5.9, 4.53, 14.64], [5.64, 1.78, 16.91], [3.64, 3.83, 16.82], [3.77, 7.8, 16.88], [5.65, 5.79, 17.08], [0.02, 6.24, 29.45], [5.22, 7.62, 29.46], [1.34, 7.25, 29.3], [0.4, 2.28, 29.3], [7.17, 4.24, 29.02], [7.17, 0.25, 29.02], [5.18, 1.23, 28.8], [6.19, 6.3, 28.8], [6.56, 2.31, 28.66], [1.3, 0.88, 28.66], [6.75, 7.22, 27.24], [4.26, 0.69, 27.25], [0.39, 0.29, 27.08], [7.15, 3.24, 27.08], [2.29, 1.29, 26.66], [6.16, 1.28, 26.67], [0.31, 6.26, 26.28], [5.18, 7.31, 26.29], [1.69, 7.32, 26.15], [0.3, 1.91, 26.14], [5.73, 0.29, 24.81], [7.14, 5.71, 24.82], [7.12, 1.36, 24.68], [2.23, 0.31, 24.68], [1.26, 2.34, 24.28], [5.14, 2.34, 24.28], [7.04, 7.3, 23.88], [4.17, 0.39, 23.88], [0.67, 0.41, 23.74], [7.02, 2.95, 23.74], [4.72, 1.34, 22.39], [6.1, 6.76, 22.39], [6.08, 2.44, 22.26], [1.18, 1.37, 22.26], [0.22, 3.4, 21.85], [0.22, 7.4, 21.86], [6.0, 0.37, 21.45], [7.02, 5.44, 21.46], [7.37, 1.47, 21.31], [2.11, 0.05, 21.32], [7.55, 6.39, 19.94], [5.06, 7.82, 19.93], [1.17, 7.5, 19.83], [0.14, 2.41, 19.79], [6.93, 4.47, 19.47], [6.94, 0.48, 19.46], [4.99, 1.46, 19.12], [5.95, 6.47, 19.17], [6.32, 2.49, 18.95], [1.11, 1.11, 18.96], [3.89, 2.26, 29.45], [1.35, 3.63, 29.46], [5.21, 3.27, 29.3], [4.27, 6.26, 29.3], [3.29, 0.26, 29.02], [3.29, 4.23, 29.02], [1.3, 5.21, 28.8], [2.31, 2.31, 28.8], [2.69, 6.29, 28.66], [5.18, 4.87, 28.66], [2.87, 3.24, 27.24], [0.39, 4.68, 27.25], [4.27, 4.28, 27.08], [3.28, 7.22, 27.08], [6.17, 5.27, 26.66], [2.29, 5.27, 26.67], [4.18, 2.28, 26.28], [1.31, 3.32, 26.29], [5.57, 3.34, 26.15], [4.17, 5.89, 26.14], [1.86, 4.27, 24.81], [3.26, 1.73, 24.82], [3.24, 5.35, 24.68], [6.11, 4.29, 24.68], [5.14, 6.32, 24.28], [1.26, 6.32, 24.28], [3.16, 3.31, 23.88], [0.29, 4.37, 23.88], [4.55, 4.39, 23.74], [3.14, 6.93, 23.74], [0.84, 5.33, 22.39], [2.22, 2.77, 22.39], [2.2, 6.43, 22.27], [5.06, 5.35, 22.26], [4.09, 7.39, 21.86], [4.1, 3.4, 21.85], [2.12, 4.35, 21.45], [3.15, 1.46, 21.45], [3.49, 5.45, 21.32], [5.99, 4.02, 21.31], [3.67, 2.4, 19.91], [1.18, 3.82, 19.91], [5.05, 3.5, 19.8], [4.02, 6.4, 19.83], [3.06, 0.48, 19.46], [3.06, 4.47, 19.46], [1.11, 5.45, 19.17], [2.09, 2.48, 19.1], [2.45, 6.48, 19.03], [4.98, 5.09, 19.01]], "largest_force_eV_per_A": 0.017}, "run_times": ["structure search with the learned potential PET-MAD and D3 (140 atoms): 350 s on 16 vCPUs (AMD EPYC).", "r²SCAN+rVV10 relaxation of a slab in our DFT code, 7 runs (40 to 140 atoms): 30 to 524 s each on 16 vCPUs (AMD EPYC, Intel Xeon).", "r²SCAN+rVV10 single point of a slab in our DFT code, 7 runs (40 to 140 atoms): 43 to 404 s each on 16 vCPUs (Intel Xeon)."]}